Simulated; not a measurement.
{"formula": "Rb2Sn2BiAs", "space_group": "P3m1", "property": "refractive index and optical absorption", "method": {"name": "r²SCAN+rVV10 by independent particles, moved to HSE06's gap, without excitons, local fields, phonons or spin–orbit coupling", "program": "dft", "known_error": "In our test on PbTe, whose gap spin–orbit coupling nearly closes, this method falsely made it a solar cell of 28% efficiency."}, "notes": ["If p, d or f levels of Bi form a band edge, spin–orbit coupling mixes them, which can brighten a weak or forbidden transition, though not one that parity forbids.", "The remaining notes are on the crystal's structure and ground state.", "Without spin–orbit coupling, the gap in r²SCAN+rVV10 of a compound of Pb, Bi or Po can be far wider than the real one, as it is in PbTe and Bi₂Te₃.", "With spin–orbit coupling a gap in r²SCAN+rVV10 is usually too narrow, so it needn't be nearer the real one than the gap without."], "caution": "Some of these results are doubtful; see the notes after them.", "structure": {"cell": {"a": 4.348, "c": 13.376}, "sites": [["Rb", "1a", 0, 0, 0], ["Rb", "1b", "1/3", "2/3", 0.4766], ["Sn", "1c", "2/3", "1/3", 0.2691], ["Sn", "1c", "2/3", "1/3", 0.7905], ["Bi", "1a", 0, 0, 0.6769], ["As", "1b", "1/3", "2/3", 0.1766]], "relaxed_in": "r²SCAN+rVV10", "starting_structure": "a calculated one from the Open Quantum Materials Database"}, "values": {"refractive_index_at_long_wavelengths": 3.55, "electronic_permittivity": 12.6, "refractive_index_at_589_nm": 4.11, "refractive_index_at_589_nm_by_polarisation": {"across c": 4.49, "along c": 3.21}, "birefringence_at_long_wavelengths": 0.488, "birefringence_at_589_nm": 1.287, "abbe_number": null, "onset_of_direct_absorption_at_1_per_μm_eV": 0.44, "onset_above_band_gap_eV": 0.17, "onset_of_direct_absorption_at_10_per_μm_eV": 1.66, "direct_absorption_at_589_nm_per_μm": 25, "efficiency_of_an_ideal_solar_cell_0.5_μm_thick_by_direct_absorption_percent": 3.5}, "ground_state": {"method": "r²SCAN+rVV10", "program": "dft", "energy_above_hull_meV_per_atom": 24, "magnetic_order": "none"}, "notes_on_the_results": {"notes": ["Spin–orbit coupling takes much of HSE06's gap, so this spectrum, which lacks it, may be far from the real one.", "Every transition is moved up by 0.05 eV, which makes the least direct gap 0.27 eV, as in HSE06. That is also its band gap.", "The transition across r²SCAN+rVV10's least direct gap, at Γ, is weak: its Kane energy 2|p|²/m is 0.37 eV, as a mean over polarisations (0.56 across c and 0.00 along c). That is summed over the 2 transitions within about 0.03 eV of the lowest. The first transition at that point whose mean Kane energy is 1 eV or more lies 0.39 eV higher.", "The polarisations' onsets lie close together: their spread, from where one reaches 1 per μm to where all do, is 0.01 eV.", "Up to 7 eV, the mean ε₂, smoothed by 0.1 eV, has peaks of 2.4 at 0.7 eV and 15 at 3.1 eV.", "Light of 589 nm lies above the direct gap, so the index there is the real part of a complex one, which we haven't tested and which can change fast with the wavelength. The mean index doesn't rise from 656 nm to 486, where it is 3.83 and 3.46, so it has no Abbe number.", "Sunlight (AM1.5G) offers 69.0 mA/cm² above the band gap of 0.27 eV, of which a film 500 nm thick on a mirror, with no reflection at its front, absorbs 65.3. With only the radiative loss of a perfect absorber with that gap, a film's efficiency would be 3.5%.", "Spin–orbit coupling, which is left out, leaves little or no band gap, and may move the onsets too. A solar cell's efficiency could be far from this one.", "The onsets share the error of HSE06's gap. In our tests on 27 semiconductors to which it gave under 1 eV, HSE06 missed the measured gap by 0.2 eV on average."]}, "run_times": {"this_property": ["HSE06 single point with band energies, 3 runs (6 atoms, 72 k-points): from 10 s (bands at 1 k-point) to 35 s (bands at 4 k-points) on 16 vCPUs, summing to 60 s.", "r²SCAN+rVV10 single point with independent-particle optics (6 atoms, 192 k-points, 76 bands, k·p interpolation between the k-points): 57 s on 4 vCPUs (Intel Xeon).", "r²SCAN+rVV10 single point with independent-particle optics (6 atoms, 192 k-points, 1 k-point for the optics, 9 empty bands): 31 s on 4 vCPUs (Intel Xeon).", "Together these used 22 vCPU-minutes."]}}